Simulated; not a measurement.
{"material": "amorphous Al₄₀Hf₃₆Ta₂₄ oxide", "nominal_atomic_percent": {"Al": 13.7, "Hf": 12.33, "O": 65.75, "Ta": 8.22}, "how_its_cells_were_made": "The learned potential PET-MAD-S 1.6 cooled 6 melts of about 100 atoms (starting temperature 4100 to 4500 K) at 90 to 99 K/ps, with its pressure corrected to DFT's, to 45% of their starting temperature, and then to 300 K in a few ps. VASP, in r²SCAN+rVV10 without spin, then relaxed each glass's atoms and volume at 0 K. Springs kept the hot anions from pairing. So fast a quench leaves more disorder than a real glass has, and the composition may really crystallise or unmix.", "cells": 6, "density": {"method": "The volume that VASP's r²SCAN+rVV10 gave after the learned potential's quench.", "known_error": "It was 4% from the measured density (root mean square) in 45 oxide glasses and dense films.", "g_per_cm3": 7.07}, "thermal_conductivity": {"method": "Calculated by the harmonic theory of Allen and Feldman, in r²SCAN+rVV10 without spin, by our plane-wave PAW DFT code. That relaxed each cell's atoms again at its volume, to 0.003 eV/Å, and found its force constants by perturbation theory, at 500 eV and Γ. They were interpolated to 4×4×4 wavevectors, with the long-ranged forces of the Born charges. A mode's diffusivity sums its couplings to the others by the heat flux, and we gave that sum's delta function a Gaussian's standard deviation of 1.3 meV, which is four spacings of the lower half of the modes. The modes have Bose–Einstein statistics, and the structure is frozen at every temperature. Anharmonicity, the long free paths of sound waves, any electrons' heat and a film's interfaces are left out.", "known_error": "It usually reads low, and it failed its check on films. For about 55 bulk oxide glasses at room temperature, it gave a median 0.8 of the measured value, and 0.65 to 1.1 for eight in ten. About a quarter of those were measured as diffusivities, which we multiplied by our own heat capacities. For 19 oxide and nitride films the median was 0.8 too, but that range was 0.5 to 1.6, and it predicted the changes between one laboratory's films no better than assuming none. In–Zn and In–Ga–Zn oxides read 0.45 to 0.75, and no oxide of Hf or Zr could be checked. Other temperatures are nearly unchecked, and the cold values can be much lower still, as Si₃N₄'s was at 100 K.", "numerical_tests": "In tests on three to fourteen oxide cells each, other k-points, a higher cutoff or HSE06 moved the value at 300 K by under 2%. Twice the atoms moved Al₂O₃'s by 2%, and SiO₂'s by −1 ± 8%. VASP's force constants, with our own sum, agreed within 3% in two cells.", "at_300_k_w_per_m_k": 0.831, "its_standard_error_over_the_cells": 0.02, "by_cell_at_300_k_w_per_m_k": {"1": 0.837, "2": 0.844, "3": 0.782, "4": 0.858, "5": 0.878, "6": 0.787}, "thermal_diffusivity_at_300_k_mm2_per_s": 0.338, "by_temperature_w_per_m_k": {"100 K": 0.366, "150 K": 0.529, "200 K": 0.659, "250 K": 0.758, "300 K": 0.831, "400 K": 0.927, "500 K": 0.982, "600 K": 1.02}}, "minimum_thermal_conductivity": {"method": "Cahill and Pohl's formula, for comparison, with the speeds of sound from Voigt's averages of VASP's r²SCAN+rVV10 elastic constants. For those a learned potential proposed how the ions follow a strain.", "known_error": "For about 75 oxides and nitrides, the value at 300 K was a median 1.0 times the measured one, and 0.7 to 1.6 for eight in ten. Such cells' Young's moduli average about a fifth under the measured ones, so the speeds are probably a tenth low.", "longitudinal_and_transverse_speeds_km_per_s": [5.28, 2.81], "at_300_k_w_per_m_k": 1.0, "at_high_temperature_w_per_m_k": 1.2}, "thermodynamics": {"method": "Our harmonic sums over the same r²SCAN+rVV10 modes of our DFT code, at constant volume.", "known_error": "They weren't checked against measurements. They leave out anharmonicity, expansion, the glass transition and the configurational entropy.", "heat_capacity_j_per_g_k": {"100 K": 0.131, "150 K": 0.204, "200 K": 0.264, "250 K": 0.311, "300 K": 0.348, "400 K": 0.396, "500 K": 0.424, "600 K": 0.442}, "vibrational_entropy_at_300_k_j_per_k_and_mole_of_atoms": 17.6, "zero_point_energy_mev_per_atom": 77.2}, "vibrations": {"method": "Our sums over the same harmonic r²SCAN+rVV10 modes and Allen–Feldman diffusivities of our DFT code, with the cells pooled. A participation ratio is 1 where all atoms share a mode's energy equally.", "known_error": "They weren't checked against measurements. In four cells of various glasses, VASP's wavenumbers agreed within about 5 cm⁻¹ (root mean square). So small a cell describes the lowest band poorly, and overstates a localised mode's participation ratio.", "columns": ["per cent of the modes", "their mean diffusivity in mm²/s", "per cent of the conductivity at 300 K", "their mean participation ratio at Γ", "per cent of the infrared intensity at Γ, by the Born charges of every cell"], "by_wavenumber_per_cm": {"0 to 100": [7.6, 0.563, 17.7, 0.19, 0.8], "100 to 200": [15.4, 0.344, 21.1, 0.27, 3.5], "200 to 300": [14.5, 0.319, 17.0, 0.39, 11.3], "300 to 400": [13.9, 0.333, 15.4, 0.39, 15.5], "400 to 500": [13.2, 0.297, 11.3, 0.36, 16.4], "500 to 600": [11.5, 0.267, 7.4, 0.32, 19.9], "600 to 700": [8.8, 0.289, 5.0, 0.28, 14.7], "700 to 800": [6.9, 0.282, 3.1, 0.24, 9.1], "800 to 900": [5.7, 0.233, 1.7, 0.17, 5.9], "900 to 1000": [2.1, 0.138, 0.3, 0.08, 2.5], "1000 to 1100": [0.2, 0.04, 0.0, 0.03, 0.3]}}, "dielectric_response": {"method": "Perturbation theory in r²SCAN+rVV10 by our DFT code, on a shifted 2×2×2 mesh, with the ions' part from the harmonic modes at Γ. One soft mode can dominate that part in a cell, so these are medians over every cell.", "known_error": "These weren't themselves checked against measurements. In 356 oxide cells both constants were a median 2% above those of a method in VASP, whose static constant erred by about 25% against measured oxides. That one was 1.6 to 1.8 times too high for five of nine films with much La or Zr, and only 0.4 to 0.6 of the four highest measured constants, those of Nb₂O₅, SrTa₂O₆, LaLuO₃ and a bismuth borate.", "electronic_dielectric_constant": 3.86, "static_dielectric_constant": 15.8, "mean_born_charges_e": {"Al": 3.05, "Hf": 4.9, "O": -2.26, "Ta": 5.56}}, "run_times": ["r²SCAN+rVV10 relaxation, perturbation theory with a field and Allen–Feldman sums in our DFT code, 6 runs (99 to 102 atoms): 509 to 659 s each on 16 vCPUs (AMD EPYC)."]}